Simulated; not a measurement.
{"formula": "CaLa2Cu2Al7", "space_group": "R-3m", "property": "electric field gradients and quadrupole couplings", "method": {"name": "r²SCAN", "program": "dft", "known_error": "In our tests on 74 crystals, 83 quadrupole couplings of various elements lay typically 10% from the measured ones, and within 25% four times in five, though small ones can be far off."}, "notes": ["The gradients are for atoms at rest. Vzz is the tensor's principal value of largest size. A coupling is the size of eQVzz/h, for the isotope's tabulated quadrupole moment Q (Stone, IAEA, INDC(NDS)-0833, 2021). A site's number counts its element's sites in the structure's order.", "At Ca, La, Al1 and Al2, a coarser mesh of k-points may change the gradient by up to a quarter, or by 0.04 × 10²¹ V/m² where it is small."], "caution": "Some of these results are doubtful; see the notes after them.", "values": {"sites": {"Ca": {"Vzz_1e21_V_per_m2": 1.19, "asymmetry": 0.0, "isotope": "43Ca", "quadrupole_coupling_size_MHz": 1.17, "highest_NQR_line_MHz": 0.251}, "La": {"Vzz_1e21_V_per_m2": -3.14, "asymmetry": 0.0, "isotope": "139La", "quadrupole_coupling_size_MHz": 15.7, "highest_NQR_line_MHz": 3.35}, "Cu": {"Vzz_1e21_V_per_m2": -1.16, "asymmetry": 0.0, "Vzz_axis": "along c", "isotope": "63Cu", "quadrupole_coupling_size_MHz": 6.16, "highest_NQR_line_MHz": 3.08}, "Al1": {"Vzz_1e21_V_per_m2": 1.98, "asymmetry": 0.0, "isotope": "27Al", "quadrupole_coupling_size_MHz": 7.01, "highest_NQR_line_MHz": 2.1}, "Al2": {"Vzz_1e21_V_per_m2": 0.86, "asymmetry": 0.81, "isotope": "27Al", "quadrupole_coupling_size_MHz": 3.04, "highest_NQR_line_MHz": 0.83}}}, "structure": {"cell": {"a": 5.618, "c": 25.997}, "sites": [["Ca", "3a", 0, 0, 0], ["La", "6c", 0, 0, 0.1432], ["Cu", "6c", 0, 0, 0.3354], ["Al", "3b", 0, 0, 0.5], ["Al", "18h", 0.1642, 0.8358, 0.2579]], "relaxed_in": "r²SCAN", "starting_structure": "a calculated one from the Open Quantum Materials Database"}, "ground_state": {"method": "r²SCAN", "program": "dft", "energy_above_hull_meV_per_atom": 32, "magnetic_order": "none"}, "notes_on_the_results": {"notes": ["By Löwdin's projections, Cu's d orbitals hold 9.73 electrons, and dxy + dx²−y² − (dxz + dyz)/2 − dz² is +0.06, with z along the axis of Vzz. These counts move charge from anions to cations, so they compare only between sites with like neighbours, and to about 0.03 electron. A positive imbalance makes Vzz more positive, but uneven p orbitals, which aren't counted, often outweigh it.", "Where the asymmetry is near 1, Vzz's sign and axis say little."]}, "run_times": {"this_property": ["r²SCAN single point with electric field gradients (12 atoms, 864 k-points): 10 s on 16 vCPUs (AMD EPYC).", "r²SCAN single point with electric field gradients (12 atoms, 392 k-points): 22 s on 4 vCPUs (AMD EPYC).", "r²SCAN single point (12 atoms, 392 k-points): 21 s on 4 vCPUs (AMD EPYC).", "Together these used 5.5 vCPU-minutes."]}}